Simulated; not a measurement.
{"formula": "V12CoGa3", "space_group": "Pmmm", "property": "magnetic moments under pressure", "method": {"name": "r²SCAN, from cells of slightly less and more volume with the shape and atoms relaxed, at 0 K", "program": "dft", "known_error": "In our tests of r²SCAN on three strongly magnetic metals, the net moment's fall with pressure was within 12% of the measured one in two of them, but three times too small in YFe₂, and in 29 crystals whose d ln m/d ln V was 1 or more, another meta-GGA found no magnetic order in half, and typically differed by a factor of two in the rest."}, "notes": ["The remaining notes are on the crystal's structure and ground state.", "r²SCAN puts the magnetic metals Cr, Fe and Co too low in energy beside many of their compounds, so one that has been made can seem unstable, most of all where that element is among its competing phases."], "caution": "Some of these results are doubtful; see the notes after them.", "values": {"log_moment_slope_with_log_volume": null, "hydrostatic_bulk_modulus_GPa": 171}, "structure": {"cell": {"a": 4.703, "b": 4.726, "c": 9.467}, "sites": [["V", "2i", 0.2563, 0, 0], ["V", "2j", 0.2471, 0, 0.5], ["V", "2r", 0, 0.5, 0.1153], ["V", "2r", 0, 0.5, 0.3674], ["V", "4v", 0.5, 0.2573, 0.2434], ["Co", "1f", 0.5, 0.5, 0], ["Ga", "1h", 0.5, 0.5, 0.5], ["Ga", "2q", 0, 0, 0.2496]], "relaxed_in": "r²SCAN", "starting_structure": "a calculated one from the Alexandria database"}, "ground_state": {"method": "r²SCAN", "program": "dft", "energy_above_hull_meV_per_atom": 36, "magnetic_order": "antiferromagnetic"}, "notes_on_the_results": {"notes": ["With 2% less and more volume (steps of 0.02 in ln V), and the shape and atoms relaxed, in the same magnetic order, the pressure changes by +3.68 and −3.17 GPa, which is a bulk modulus of 171 GPa. Each 1% of volume changes a by 0.34%, b by 0.35% and c by 0.31%.", "The integral of the spin density's size, which is 0.22 μB per atom, changes by −28.13% when squeezed and by +59.24% when stretched. Those make no single slope, as where the spin state changes. The squeezed side alone gives a d ln m/d ln V of 14.07 and the stretched side 29.62, and neither counts as a result.", "Its elastic constants didn't settle whether the structure is mechanically stable, and these results are for it with its symmetry kept.", "The remaining notes are on the crystal's structure and ground state.", "DFT often gives a metal weak moments that the real one lacks, so this one's may not be real."]}, "run_times": {"this_property": ["r²SCAN relaxation in a fixed cell, 10 runs (16 atoms, 448 k-points, spin-polarised): from 3.9 min (2 steps) to 11 min (4 steps) on 16 vCPUs (Intel Xeon), summing to 76 min."]}}